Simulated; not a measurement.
{"formula": "Rb2NaCrO4", "space_group": "P2_1", "property": "band gap", "method": {"name": "HSE06, without phonons or spin–orbit coupling", "program": "dft", "known_error": "In our tests on 44 magnetic insulators of 3d metals, HSE06 missed the measured gap, mostly an edge of absorption, by 0.7 eV on average, and was usually too wide."}, "notes": ["The least direct gap is taken within one spin.", "HSE06's band edges were sought on its k-mesh, at points where the ground state's bands lie at or near their edges, and where its own levels pointed to a narrower gap. So a place that symmetry doesn't fix is usually taken from those bands, and is only rough.", "Coordinates of k are in the reciprocal axes of the conventional cell.", "The remaining notes are on the crystal's structure and ground state.", "r²SCAN+U can choose the wrong magnetic order, or give one to a crystal that really has none.", "With a U, an order of the d orbitals can distort a crystal far more than it really does."], "caution": "The crystal's structure or ground state is in some doubt; see the notes after the results.", "structure": {"cell": {"a": 5.912, "b": 5.983, "c": 7.895, "beta": 92.78}, "sites": [["Rb", "2a", 0.1292, 0, 0.1744], ["Rb", "2a", 0.3062, 0.5029, 0.5138], ["Na", "2a", 0.382, 0.5012, 0.0295], ["Cr", "2a", 0.1984, 0.0024, 0.7442], ["O", "2a", 0.07, 0.4974, 0.1865], ["O", "2a", 0.2002, 0.0109, 0.53], ["O", "2a", 0.3361, 0.7737, 0.8271], ["O", "2a", 0.3414, 0.2322, 0.8214]], "relaxed_in": "r²SCAN+U (U = 1 eV on Cr)", "starting_structure": "a guess, made by putting other elements into another crystal's structure, and relaxing or resizing it with learned potentials"}, "values": {"band_gap_eV": 2.46, "gap_type": "indirect", "valence_top_at": "zone-boundary point k = (0, 0, 0.5)", "conduction_bottom_at": "near k = (0.5, 0.28, 0.02)", "least_direct_gap_eV": 2.54, "least_direct_gap_at": "near k = (0.5, 0.28, 0.02)", "sizes_of_the_largest_moments_within_atomic_spheres_μB": {"Cr": 0.77}}, "ground_state": {"method": "r²SCAN+U", "program": "dft", "energy_above_hull_meV_per_atom": 0, "band_gap_eV": 0.67, "magnetic_order": "ferromagnetic", "kind_of_order_is_decided_in_this_method": false}, "notes_on_the_results": {"notes": ["Both edges belong to the majority spin.", "The remaining notes are on the crystal's structure and ground state.", "The crystal's relaxation began in space group P2_1/m with 16 atoms in the primitive cell, and didn't keep that symmetry.", "The magnetic order is undecided, since the lowest states are too close to rank with confidence."]}, "run_times": {"this_property": ["HSE06 single point with band energies (16 atoms, 30 k-points, bands at 9 k-points, spin-polarised): 2.1 min on 16 vCPUs (Intel Xeon)."]}}